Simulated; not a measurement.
{"formula": "Ca2CuIrO6", "space_group": "P-1", "property": "orbital make-up of the electronic states", "method": {"name": "r²SCAN+U (U = 3 eV on Cu), with Löwdin's projections of the states", "program": "our DFT code", "known_error": "In our tests on eleven compounds of Cr to Ni, VASP's U, which acts on other orbitals than our DFT code's, gave the d states 1 to 9 points more of the valence edge, in one made the lowest empty state another band's, and moved the d states' centre up by up to 0.4 eV and the anion's p down by up to 0.6 in the five where those were compared, while another choice of orbitals often changes a share by 10 to 60% of itself."}, "notes": ["Our DFT code projects the states on free atoms' orbitals, made orthogonal by Löwdin's method, and our own script averages over energy, so counts and shares are approximate.", "A shell's centre is the mean energy of the middle 80% of its filled states, over all its element's atoms, and its marks are the means around their 10% and 90% points. Its count includes its share of the bonds, so a formally empty shell has one too.", "What a shell has below the lowest energy that is counted, as in the 2s bands of N, O and F, is left out, so its count can be short.", "Energies are from the valence-band top, and states are counted down to −12 eV. A shell may have gaps between its marks, so its centre is a mean and needn't be a level. Weight in a distant band can pull a mark far out, and the centre too.", "The U lowers the filled states of the shell that it acts on and raises the empty ones, so these figures depend on its size.", "The shares of the highest filled and the lowest empty state are means over any states that are degenerate with them. Those within 0.3 eV can differ, since a flatter band nearby can outweigh that state.", "The rest of the states lies in shells that aren't named, such as most elements' outer s, or in no orbital, as between the atoms. Most metals' empty p shells aren't projected on, so their neighbours' counts and shares take in part of that weight.", "The empty d shell of Ca is projected on for the shares, and not for the counts.", "The d shell of Ca is wide enough to take in part of the neighbours' states, so its weight in the filled states can be too high.", "These states are calculated without spin–orbit coupling, which would split Ir 5d.", "The remaining notes are on the crystal's structure and ground state.", "With spin–orbit coupling a gap in r²SCAN+U is usually too narrow, so it needn't be nearer the real one than the gap without.", "The magnetic orders were compared without spin–orbit coupling, which is strong on Ir, and can change which is lowest.", "r²SCAN+U can choose the wrong magnetic order, or give one to a crystal that really has none.", "Where Cu is beyond divalent, the gap and the moments can be false: r²SCAN with a U gave both to LaCuO₃, whose films are paramagnetic metals (Wang et al., arXiv:2504.07369, 2025)."], "caution": "The crystal's structure or ground state is in some doubt; see the notes after the results.", "values": {"filled_shells": {"Cu 3d": {"electrons_per_atom": 9.2, "centre_eV": -3.87, "lower_mark_eV": -5.9, "upper_mark_eV": -1.7}, "Ir 5d": {"electrons_per_atom": 6.0, "centre_eV": -5.27, "lower_mark_eV": -7.1, "upper_mark_eV": -0.6}, "O 2p": {"electrons_per_atom": 5.1, "centre_eV": -3.13, "lower_mark_eV": -6.4, "upper_mark_eV": -1.0}}, "shares_within_0.3_eV_of_the_valence_band_top_percent": {"O 2p": 61, "Ir 5d": 30, "Cu 3d": 3, "Ca 3d": 2, "the rest": 3}, "shares_within_0.3_eV_of_the_conduction_band_bottom_percent": {"Ir 5d": 49, "O 2p": 43, "Ca 3d": 3, "Cu 3d": 1, "the rest": 4}, "shares_of_the_highest_filled_state_percent": {"O 2p": 60, "Ir 5d": 27, "Cu 3d": 8, "Ca 3d": 2, "the rest": 3}, "shares_of_the_lowest_empty_state_percent": {"Ir 5d": 50, "O 2p": 43, "Ca 3d": 2, "the rest": 4}}, "structure": {"cell": {"a": 5.24, "b": 5.309, "c": 5.575, "alpha": 118.41, "beta": 117.17, "gamma": 90}, "sites": [["Ca", "2i", 0.2346, 0.7259, 0.4602], ["Cu", "1a", 0, 0, 0], ["Ir", "1e", 0.5, 0.5, 0], ["O", "2i", 0.1824, 0.6836, 0.9871], ["O", "2i", 0.2377, 0.2067, 0.5551], ["O", "2i", 0.3625, 0.2681, 0.1237]], "relaxed_in": "r²SCAN+U (U = 3 eV on Cu)", "starting_structure": "a calculated one from the Alexandria database"}, "ground_state": {"method": "r²SCAN+U", "program": "our DFT code", "energy_above_hull_meV_per_atom": 28, "magnetic_order": "antiferromagnetic"}, "notes_on_the_results": {"notes": ["The remaining notes are on the crystal's structure and ground state.", "Another structure of this formula, one from the Materials Project in space group P2_1/c, lies 26 meV per atom below the crystal.", "The electrons with a U may settle in several states, and this is the lowest that a search found in this cell.", "The crystal has moments on Ir, which has no U, and in our tests on such compounds the gap in r²SCAN+U was typically a third of HSE06's."]}, "run_times": {"this_property": ["Our DFT code, r²SCAN+U single point with density of states, 2 runs (20 atoms, 144 k-points, 847-point k-mesh for the density of states, spin-polarised): 85 s to 2.6 min each on 16 vCPUs (AMD EPYC).", "Of these, the runs added for the analysis of the shells (methods run: r²SCAN+U) used 23 vCPU-minutes.", "Of these, the runs added for the analysis of the band edges (methods run: r²SCAN+U) used 41 vCPU-minutes.", "A calculation may also rest on runs that weren't added for it."]}}